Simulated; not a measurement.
{"formula": "Sr4Y2Fe6O15", "space_group": "Fmm2", "property": "magnetic ordering temperature, exchange couplings and magnons", "method": {"name": "r²SCAN linear response, with a classical Monte Carlo", "program": "The DFT code and UppASD 6.0.2"}, "notes": ["The spins are turned slightly, with all the electrons free to relax, and the energy is mapped on E = −Σ J e·e over pairs of unit vectors, so a positive J favours parallel spins.", "The response leaves out the U with which the crystal was relaxed.", "The model leaves out anisotropy, which can hold a collinear order against a small gain.", "The Curie–Weiss temperature is much rougher than an ordering temperature, and can have the wrong sign where couplings compete.", "A coupling's neighbours are the number of such pairs that an atom of its first site has, on average.", "An element's sites are numbered as they come in the structure.", "The remaining notes are on the crystal's structure and ground state.", "In our tests on oxides, the gap in r²SCAN with a U missed measured ones by 0.5 eV on average, and was about as often too wide as too narrow.", "r²SCAN+U can choose the wrong magnetic order, or give one to a crystal that really has none.", "With a U, an order of the d orbitals can distort a crystal far more than it really does."], "caution": "Some of these results are doubtful; see the notes after them.", "values": {"neel_temperature_K": null, "mean_field_temperature_K": null, "curie_weiss_temperature_K": -853, "model_keeps_the_order": false, "magnon_bandwidth_meV": null, "mean_spins_with_what_they_induce_μB": {"Fe2": 3.72, "Fe1": 4.66, "Fe3": 4.66}, "chief_couplings": [{"pair": "Fe1–Fe1", "distance_Å": 3.71, "neighbours": 1, "spins": "opposed", "J_meV": -50.6}, {"pair": "Fe1–Fe1", "distance_Å": 3.86, "neighbours": 2, "spins": "opposed", "J_meV": -50.0}, {"pair": "Fe1–Fe1", "distance_Å": 3.88, "neighbours": 1, "spins": "opposed", "J_meV": -54.0}, {"pair": "Fe2–Fe2", "distance_Å": 3.72, "neighbours": 1, "spins": "opposed", "J_meV": -3.3}, {"pair": "Fe2–Fe2", "distance_Å": 3.86, "neighbours": 2, "spins": "opposed", "J_meV": -28.0}, {"pair": "Fe2–Fe2", "distance_Å": 3.88, "neighbours": 1, "spins": "opposed", "J_meV": -26.5}, {"pair": "Fe3–Fe3", "distance_Å": 3.72, "neighbours": 1, "spins": "opposed", "J_meV": -43.0}, {"pair": "Fe3–Fe3", "distance_Å": 3.87, "neighbours": 3, "spins": "opposed", "J_meV": -53.4}, {"pair": "Fe1–Fe3", "distance_Å": 3.87, "neighbours": 1, "spins": "parallel", "J_meV": -11.2}, {"pair": "Fe2–Fe1", "distance_Å": 3.97, "neighbours": 1, "spins": "opposed", "J_meV": -52.8}, {"pair": "Fe2–Fe3", "distance_Å": 4.07, "neighbours": 1, "spins": "parallel", "J_meV": -15.4}]}, "structure": {"cell": {"a": 7.597, "b": 7.726, "c": 23.801}, "sites": [["Sr", "8c", 0, 0.2306, 0], ["Sr", "8c", 0, 0.2329, 0.1568], ["Y", "8c", 0, 0.2493, 0.3294], ["Fe", "8d", 0.2444, 0, 0.4107], ["Fe", "8d", 0.2445, 0, 0.5773], ["Fe", "8d", 0.245, 0, 0.7482], ["O", "4a", 0, 0, 0.0814], ["O", "4a", 0, 0, 0.2661], ["O", "4a", 0, 0, 0.383], ["O", "4a", 0, 0, 0.7776], ["O", "4a", 0, 0, 0.8964], ["O", "8b", 0.25, 0.25, 0.0775], ["O", "8b", 0.25, 0.25, 0.2704], ["O", "8b", 0.25, 0.25, 0.3892], ["O", "8d", 0.2244, 0, 0.4882], ["O", "8d", 0.2279, 0, 0.671]], "relaxed_in": "r²SCAN+U (U = 2.5 eV on Fe)", "starting_structure": "a calculated one from the Materials Project"}, "ground_state": {"method": "r²SCAN+U", "program": "dft", "energy_above_hull_meV_per_atom": 63, "magnetic_order": "antiferromagnetic"}, "notes_on_the_results": {"notes": ["These values belong to the calculated collinear order, which may well not be the real one, and another order would have others. With no atom moved, an order that alternates from cell to cell lies 19 meV per Fe lower than the order that the search found.", "In this calculation it is an insulator, with a gap of 0.38 eV. That is judged on a k-mesh, between whose points so narrow a gap may close. The moments on O9 (0.18 μB) and O10 (0.30 μB) count as induced, and not as spins. Induced moments are by Hirshfeld's partitioning.", "All of one atom's couplings add up to: Fe2 +118, Fe1 +241, Fe3 +159 meV. In such a sum each counts as positive where it favours this order. The model fades them out between 7 and 14 Å, and each sum is of the faded ones, though the chief couplings are given whole. In the model, parallel spins lie 192 meV per spin above this order, with the structure held.", "Cooled in UppASD, the model ends in another collinear order, 26 meV per spin below this order. That gain is 23.2% of the cooled state's energy. In that state the Fe1–Fe3 pairs at 3.87 Å that are parallel in this order have a mean cosine of −1.00, and the Fe2–Fe3 pairs at 4.07 Å that are parallel in this order have a mean cosine of −1.00.", "In a classical Monte Carlo (UppASD) the cooled state orders at 609 K, against 914 K in mean field. Since that state isn't the collinear order that was calculated, neither of its temperatures is given as a value. Couplings from small turns may not hold so far from the calculated order, so they suggest only that turning some spins would lower it.", "The response is on a k-mesh of 75 points, with a smearing of 0.05 eV.", "With the same couplings, quantum spins that all had one S would have mean-field and Curie–Weiss temperatures (S + 1)/S times as large as these classical ones. But the model's moments differ in size, and if the real spins do too, no such factor holds.", "For Cr, Mn, Fe and Ni, r²SCAN's couplings are usually too strong (judging by Alaei et al., arXiv:2504.15764). Classical spins order too low, which partly hides that in the temperature.", "The remaining notes are on the crystal's structure and ground state.", "The crystal's structure is within 0.1 Å of space group Fmmm.", "The crystal's relaxation began in space group Fmmm with 27 atoms in the primitive cell, and didn't keep that symmetry.", "The lowest calculated mixture of competing phases rests on the fitted energy of Fe, with which that metal's compounds are usually off by 0.1 eV for each of its atoms, and seldom by over 0.3. Alloys and other metal-rich compounds of Fe are left out in r²SCAN+U, and one of them might lower the mixture."]}, "run_times": {"this_property": ["r²SCAN single point (27 atoms, 48 k-points, spin-polarised, light settings): 71 s on 16 vCPUs (AMD EPYC).", "r²SCAN single point with exchange couplings (27 atoms, 75 k-points, spin-polarised): 14 min on 16 vCPUs (Intel Xeon).", "UppASD, classical Heisenberg Monte Carlo temperature scan with the model's ground state (6 spins and 572 couplings per cell, supercells of some thousands of spins): 2.8 min on 2 vCPUs (AMD EPYC).", "Together these used 4.1 vCPU-hours."]}}